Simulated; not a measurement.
{"formula": "HfZr2Fe3", "space_group": "P4/mmm", "property": "relaxed structure and formation energy", "method": {"name": "r²SCAN", "program": "dft", "known_error": "On magnetic metals in our tests, it missed measured formation enthalpies by 0.08 eV per atom and volumes by 2% on average. Its competing phases and elements may have used any of our builds. Put on one zero, their energies agreed within 0.13 meV per atom in nine of ten, but about one magnetic run in fifty ended in another state."}, "notes": ["A learned potential took the relaxation's first steps, and DFT finished it. No distortion of lower symmetry was looked for, except any that an order of spins or orbitals brings, so the crystal may be unstable against one.", "The values with spin–orbit coupling rest on a further run, with no atom moved and the spins started along c. All the others leave it out.", "The hull is built from a list of measured and predicted phases of these elements, in the same method. Most of those were relaxed by a learned potential and then loosely by DFT, which in a few left the potential's cell as it was.", "In our tests the cohesive energies of 22 transition metals missed by 0.4 eV per atom on average, and a compound carries its elements' errors in proportion.", "The states at the Fermi level are averaged over about 0.1 eV.", "A label such as Fe1 counts that element's sites, in the structure's order.", "The formation energy is relative to hcp Hf, ω-Zr (lower in r²SCAN than its usual form) and ferromagnetic bcc Fe.", "Our list of phases has no other structure of this formula, so none was compared.", "r²SCAN puts the magnetic metals Cr, Fe and Co too low in energy beside many of their compounds, so one that has been made can seem unstable, most of all where that element is among its competing phases. In our tests, the formation energies of CoSb, Co₂P, Zr₂Co, HfCo₂, FeGe, FeSi and Cr₃Si lay about 0.1 to 0.2 eV per atom above measured ones, but those of Pt's alloys with Cr or Fe (CrPt₃, FePt, FePt₃ and Fe₃Pt) lay about as far below.", "r²SCAN can give a metal moments that are too large, or that the real one lacks, and can choose the wrong order."], "values": {"formation_energy_eV_per_atom": -0.06, "energy_above_hull_meV_per_atom": 118, "cohesive_energy_eV_per_atom": 5.35, "band_gap_eV": 0.0, "states_at_fermi_level_per_eV_per_atom": 0.38, "unenhanced_sommerfeld_coefficient_mJ_per_K2_per_mol_of_atoms": 0.89, "density_g_per_cm3": 9.21, "volume_Å3_per_atom": 15.88, "magnetic_order": "antiferromagnetic", "kind_of_order_is_decided_in_this_method": true, "net_moment_μB_per_formula_unit": 0.0, "formation_energy_with_spin_orbit_eV_per_atom": -0.066, "band_gap_with_spin_orbit_eV": 0.0, "states_at_fermi_level_with_spin_orbit_per_eV_per_atom": 0.37, "dimensions_of_bonding": 3, "is_polar": false, "nearest_neighbours_Å": {"Hf–Fe": 2.73, "Zr–Fe": 2.75}, "neighbours": {"Hf": "8 Fe at 2.73 Å, 2 Zr at 3.13 Å and 4 Hf at 3.18 Å", "Zr": "8 Fe at 2.75 Å, 1 Hf at 3.13 Å and 5 Zr (1 at 3.16 and 4 at 3.18 Å)", "Fe1": "8 Zr at 2.75 Å and 6 Fe (2 at 3.16 and 4 at 3.18 Å)", "Fe2": "4 Hf at 2.73 Å, 4 Zr at 2.75 Å and 6 Fe (1 at 3.10, 1 at 3.16 and 4 at 3.18 Å)"}, "lowest_mixture_of_other_formulas": [{"formula": "HfFe2", "space_group": "Fd-3m", "share_of_atoms": 0.5, "formation_energy_eV_per_atom": -0.256, "structure_is_from": "the Materials Project"}, {"formula": "ZrFe2", "space_group": "Fd-3m", "share_of_atoms": 0.25, "formation_energy_eV_per_atom": -0.199, "structure_is_from": "the Materials Project"}, {"formula": "Zr", "share_of_atoms": 0.25}], "energy_above_that_mixture_meV_per_atom": 118}, "structure": {"cell": {"a": 3.182, "c": 9.413}, "sites": [["Hf", "1a", 0, 0, 0], ["Zr", "2g", 0, 0, 0.3321], ["Fe", "1d", 0.5, 0.5, 0.5], ["Fe", "2h", 0.5, 0.5, 0.1645]], "relaxed_in": "r²SCAN", "before_relaxation": {"source": "a calculated one from the Alexandria database", "space_group": "P4/mmm", "cell": {"a": 3.16, "c": 9.489}, "sites": [["Hf", "1a", 0, 0, 0], ["Zr", "2g", 0, 0, 0.3327], ["Fe", "1d", 0.5, 0.5, 0.5], ["Fe", "2h", 0.5, 0.5, 0.1637]]}}, "run_times": {"relaxation_and_ground_state": ["The learned potential PET-OMat, first guess at the structure, which DFT may not use (6 atoms): 15 s on 4 vCPUs (AMD EPYC).", "r²SCAN single point, 9 runs (spin-polarised): from 19 s (6 atoms, 100 k-points) to 4.4 min (12 atoms, 243 k-points, light settings) on 4 vCPUs (AMD EPYC), summing to 10 min.", "r²SCAN relaxation, 6 runs (spin-polarised): from 14 s (6 atoms, 384 k-points, 6 steps) to 42 s (12 atoms, 512 k-points, 4 steps) on 16 vCPUs (AMD EPYC), summing to 3.0 min.", "r²SCAN single point, 22 runs: from 9 s (6 atoms, 432 k-points, light settings) to 44 s (12 atoms, 216 k-points, spin-polarised, light settings) on 4 vCPUs (AMD EPYC), summing to 9.9 min.", "r²SCAN single point, 6 runs (12 atoms, spin-polarised): from 15 s (216 k-points, light settings) to 58 s (512 k-points) on 16 vCPUs (AMD EPYC), summing to 2.5 min.", "r²SCAN single point with band energies (12 atoms, 512 k-points, bands at 151 k-points, spin-polarised): 43 s on 16 vCPUs (AMD EPYC).", "r²SCAN single point with density of states (12 atoms, 98 k-points, 784-point k-mesh for the density of states, spin-polarised): 18 s on 16 vCPUs (AMD EPYC).", "r²SCAN+SOC single point with density of states (12 atoms, 98 k-points, 784-point k-mesh for the density of states): 50 s on 16 vCPUs (AMD EPYC).", "Together these used 3.3 vCPU-hours."]}}